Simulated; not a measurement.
{"formula": "V6WMo2", "space_group": "Fmmm", "property": "orbital make-up of the electronic states", "method": {"name": "r²SCAN, with Löwdin's projections of the states", "program": "our DFT code", "known_error": "In our tests on 61 crystals, our DFT code and VASP agreed within 0.05 eV on a centre and 1 point on a share nine times in ten, but another choice of orbitals often changes a share by 10 to 60% of itself, and typically moves a centre by 0.1 eV, or by 0.3 for an early metal's d and 0.7 for a metal's p."}, "notes": ["Our DFT code projects the states on free atoms' orbitals, made orthogonal by Löwdin's method, and our own script averages over energy, so counts and shares are approximate.", "A shell's centre is the mean energy of the middle 80% of its filled states, over all its element's atoms, and its marks are the means around their 10% and 90% points. Its count includes its share of the bonds, so a formally empty shell has one too.", "Energies are from the Fermi level, and states are counted down to −17 eV. A shell may have gaps between its marks, so its centre is a mean and needn't be a level. Weight in a distant band can pull a mark far out, and the centre too.", "Densities of states are of both spins, and are converged to about 5%, except beside narrow peaks and in dips. Those at the Fermi level are averaged over about 0.1 eV, so beside a steep edge they take in its tail.", "The rest of the states lies in shells that aren't named, such as most elements' outer s, or in no orbital, as between the atoms. Most metals' empty p shells aren't projected on, so their neighbours' counts and shares take in part of that weight.", "These states are calculated without spin–orbit coupling, which would split W 5d."], "structure": {"cell": {"a": 3.053, "b": 4.408, "c": 37.64}, "sites": [["V", "8i", 0, 0, 0.1104], ["V", "8i", 0, 0, 0.2235], ["V", "8i", 0, 0, 0.4426], ["W", "4a", 0, 0, 0], ["Mo", "8i", 0, 0, 0.3331]], "relaxed_in": "r²SCAN", "starting_structure": "a calculated one from the Alexandria database"}, "values": {"filled_shells": {"V 3d": {"electrons_per_atom": 3.9, "centre_eV": -1.37, "lower_mark_eV": -3.2, "upper_mark_eV": -0.3}, "W 5d": {"electrons_per_atom": 5.1, "centre_eV": -2.48, "lower_mark_eV": -4.4, "upper_mark_eV": -0.7}, "Mo 4d": {"electrons_per_atom": 5.3, "centre_eV": -2.41, "lower_mark_eV": -4.0, "upper_mark_eV": -0.7}}, "states_at_the_fermi_level_per_eV_per_atom": 1.05, "mean_states_per_eV_per_atom_in_ranges_from_the_fermi_level": {"−1.5 to 0 eV": 1.47, "−0.3 to 0 eV": 1.35, "0 to 0.3 eV": 0.86, "0 to 1.5 eV": 0.63}, "shares_at_the_fermi_level_percent": {"V 3d": 71, "Mo 4d": 10, "W 5d": 5, "the rest": 15}, "states_at_the_fermi_level_per_eV_per_atom_of_its_element": {"V 3d": 1.12, "W 5d": 0.44, "Mo 4d": 0.47}}, "ground_state": {"method": "r²SCAN", "program": "our DFT code", "energy_above_hull_meV_per_atom": 30, "magnetic_order": "none"}, "notes_on_the_results": {"notes": ["Within 1.5 eV of the Fermi level the density of states, per eV and atom and averaged over about 0.1 eV, is highest (1.71) at −0.50 eV. It stays above half of that from −2.38 to +0.18 eV, which reaches beyond those 1.5 eV. Within 1.5 eV of the Fermi level it is lowest (0.47) at +0.75 eV."]}, "run_times": {"this_property": ["Our DFT code, r²SCAN single point with density of states (9 atoms, 14×14×14 k-mesh, 26×26×26 k-mesh for the density of states): 1.8 min on 16 vCPUs (AMD EPYC)."]}}